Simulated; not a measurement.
{"formula": "C16H30CrO4P2", "space_group": "P-1", "property": "relaxed structure and formation energy", "method": {"name": "r²SCAN+rVV10", "program": "dft", "known_error": "On molecular and organic crystals with hydrogen in our tests, none with a Hubbard U, it put 14 formation energies 0.1 eV per atom below their measured enthalpies, and made volumes 5% too small, on average. Its competing phases and elements may have used any of our builds. Put on one zero, their energies agreed within 0.13 meV per atom in nine of ten, but about one magnetic run in fifty ended in another state."}, "notes": ["The hull is built from a list of measured and predicted phases of these elements, in the same method. Most of those were relaxed by a learned potential and then loosely by DFT, which in a few left the potential's cell as it was.", "In our tests the cohesive energies of 22 transition metals missed by 0.4 eV per atom on average, and a compound carries its elements' errors in proportion.", "The formation energy leaves out zero-point energy, which matters with so much hydrogen.", "The cohesive energy is relative to free atoms, and not to free molecules.", "An organic compound can lie far above the hull and still keep, since its bonds change only over high barriers.", "The groups are judged by their atoms' distances, and leave out bonds to metals.", "A label such as H1 counts that element's sites, in the structure's order.", "Our list of phases has no other structure of this formula, so none was compared.", "In a crystal of molecules, the gap in r²SCAN+rVV10 was typically 35 to 45% narrower than by G₀W₀ in our tests."], "structure": {"cell": {"a": 7.323, "b": 7.515, "c": 9.07, "alpha": 108.55, "beta": 96.24, "gamma": 91.55}, "sites": [["Cr", "1a", 0, 0, 0], ["H", "2i", 0.0139, 0.2243, 0.4014], ["H", "2i", 0.0844, 0.7525, 0.2812], ["H", "2i", 0.1063, 0.404, 0.3436], ["H", "2i", 0.122, 0.9456, 0.4568], ["H", "2i", 0.2174, 0.4611, 0.6245], ["H", "2i", 0.2619, 0.7549, 0.4307], ["H", "2i", 0.3032, 0.237, 0.583], ["H", "2i", 0.3024, 0.39, 0.0479], ["H", "2i", 0.3502, 0.5167, 0.2488], ["H", "2i", 0.3859, 0.8342, 0.2049], ["H", "2i", 0.4069, 0.4077, 0.5175], ["H", "2i", 0.4412, 0.0106, 0.3861], ["H", "2i", 0.4948, 0.1304, 0.0913], ["H", "2i", 0.4697, 0.527, 0.869], ["H", "2i", 0.4648, 0.7445, 0.7082], ["C", "2i", 0.081, 0.7576, 0.9533], ["C", "2i", 0.1436, 0.2851, 0.3832], ["C", "2i", 0.1548, 0.0492, 0.8663], ["C", "2i", 0.1901, 0.8423, 0.3699], ["C", "2i", 0.2752, 0.3506, 0.5348], ["C", "2i", 0.3259, 0.9377, 0.2984], ["C", "2i", 0.4022, 0.4125, 0.1514], ["C", "2i", 0.4353, 0.2306, 0.1872], ["P", "2i", 0.2251, 0.1106, 0.2138], ["O", "2i", 0.1311, 0.6067, 0.9212], ["O", "2i", 0.251, 0.0768, 0.7815]], "relaxed_in": "r²SCAN+rVV10", "before_relaxation": {"source": "a measured one from the Crystallography Open Database", "space_group": "P-1", "cell": {"a": 7.54, "b": 7.719, "c": 9.138, "alpha": 108.09, "beta": 96.33, "gamma": 91.56}, "sites": [["Cr", "1a", 0, 0, 0], ["H", "2i", 0.0331, 0.2241, 0.4051], ["H", "2i", 0.1025, 0.7675, 0.2821], ["H", "2i", 0.1051, 0.3853, 0.3482], ["H", "2i", 0.1299, 0.9333, 0.4413], ["H", "2i", 0.2163, 0.4426, 0.6075], ["H", "2i", 0.2571, 0.7666, 0.4166], ["H", "2i", 0.3017, 0.2483, 0.569], ["H", "2i", 0.3126, 0.3761, 0.0508], ["H", "2i", 0.3429, 0.4896, 0.2318], ["H", "2i", 0.376, 0.8521, 0.2161], ["H", "2i", 0.3811, 0.4038, 0.508], ["H", "2i", 0.418, 0.0081, 0.3802], ["H", "2i", 0.48, 0.142, 0.1012], ["H", "2i", 0.4907, 0.5454, 0.866], ["H", "2i", 0.4916, 0.745, 0.7181], ["C", "2i", 0.082, 0.7653, 0.9572], ["C", "2i", 0.1415, 0.279, 0.3804], ["C", "2i", 0.1518, 0.0472, 0.8674], ["C", "2i", 0.191, 0.8438, 0.3654], ["C", "2i", 0.2718, 0.3498, 0.5296], ["C", "2i", 0.321, 0.9437, 0.2973], ["C", "2i", 0.3945, 0.4023, 0.1472], ["C", "2i", 0.4234, 0.2268, 0.1857], ["P", "2i", 0.2196, 0.1099, 0.2125], ["O", "2i", 0.1336, 0.6199, 0.9278], ["O", "2i", 0.2465, 0.073, 0.7832]]}}, "values": {"formation_energy_eV_per_atom": -0.3, "energy_above_hull_meV_per_atom": 162, "cohesive_energy_eV_per_atom": 4.37, "band_gap_eV": 3.51, "gap_is_direct": true, "least_direct_gap_eV": 3.51, "density_g_per_cm3": 1.42, "volume_Å3_per_atom": 8.86, "magnetic_order": "none", "covalent_groups_of_non_metals_per_formula_unit": {"C6H15P": 2, "CO": 4}, "dimensions_of_bonding": 0, "is_polar": false, "nearest_neighbours_Å": {"H–C": 1.09, "C–O": 1.16, "C–P": 1.84, "Cr–C": 1.86}, "neighbours": {"Cr": "4 C at 1.86 Å and 2 P at 2.32 Å [CrC₄P₂ octahedron]", "H1, H2, H3, H4, H5, H6, H7, H8, H9, H10, H11, H12, H13, H14 and H15": "1 C at 1.09 to 1.10 Å", "C1 and C3": "1 O at 1.16 Å and 1 Cr at 1.86 Å (O–C–Cr 179°)", "C2, C6 and C8": "2 H at 1.09 to 1.10 Å (105 to 106° apart), 1 C at 1.52 Å and 1 P at 1.84 Å (C–C–P 114 to 117°)", "C4, C5 and C7": "3 H at 1.09 Å and 1 C at 1.52 Å", "P": "3 C at 1.84 Å and 1 Cr at 2.32 Å", "O1 and O2": "1 C at 1.16 Å"}, "lowest_mixture_of_other_formulas": [{"formula": "CH4", "space_group": "I-43m", "share_of_atoms": 0.708, "formation_energy_eV_per_atom": -0.258, "structure_is_from": "the Materials Project"}, {"formula": "C", "share_of_atoms": 0.16}, {"formula": "CrPO4", "space_group": "Cmcm", "share_of_atoms": 0.113, "formation_energy_eV_per_atom": -2.471, "structure_is_from": "the Materials Project"}, {"formula": "P", "share_of_atoms": 0.019}], "energy_above_that_mixture_meV_per_atom": 162}, "measured": ["Measured at 180 K: a = 7.540 Å, b = 7.719 Å, c = 9.138 Å, α = 108.09°, β = 96.33° and γ = 91.56° (Brunet et al., Organometallics, 2002; COD 4076846). The relaxed volume is 6.4% smaller. In the measured cell, the relaxed fractional coordinates put every atom but H within 0.11 Å of its measured place, and every H within 0.22 Å. A measured place of H is often rough, above all where it was found with X-rays, which hardly see H and put it too near the atom that it is bonded to."], "notes_on_the_results": {"notes": ["DFT reaches this structure both by itself and after a learned potential has taken the relaxation's first steps. No distortion of lower symmetry was looked for, except any that an order of spins or orbitals brings, so the crystal may be unstable against one.", "Its volume ends 6% smaller than in the measured structure from which it began. The calculation leaves out thermal and zero-point expansion.", "The strongest bonds, judged by their lengths, form separate CrH₃₀C₁₆P₂O₄ groups, and the shortest contact between those is H–H at 2.04 Å. Between atoms other than H it is O–O at 3.19 Å.", "The formation energy is relative to antiferromagnetic bcc Cr, H₂ molecules, graphite, black P (measured enthalpies usually start from red P or else from white P, which lies higher) and O₂ molecules.", "No moments survive from a start with parallel spins.", "The band gap is direct, at the zone-boundary point k = (0, 0, 0.5). Here k is in the reciprocal axes of the conventional cell."]}, "run_times": {"relaxation_and_ground_state": ["The learned potential PET-OMat, first guess at the structure, which DFT may not use (53 atoms): 40 s on 4 vCPUs (AMD EPYC).", "r²SCAN+rVV10 single point, 2 runs (53 atoms, 18 k-points, spin-polarised): 7 to 8 s each on 16 vCPUs (AMD EPYC).", "r²SCAN+rVV10 relaxation, 5 runs (53 atoms): from 6 s (24 k-points, 2 steps) to 30 s (18 k-points, 10 steps) on 16 vCPUs (AMD EPYC), summing to 87 s.", "r²SCAN+rVV10 single point with band energies, 2 runs (53 atoms, 24 k-points): 8 s (bands at 7 k-points) and 25 s (bands at 106 k-points) on 16 vCPUs (AMD EPYC).", "Together these used 39 vCPU-minutes."]}}